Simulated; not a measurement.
{"material": "amorphous TeO₂", "defect": "Cl in place of O", "method": "These results are calculated by density functional theory, in the hybrid HSE06 unless a key names another functional. The film is modelled by 6 periodic cells, with no surface, which were chosen from 8 for a low energy and a wide gap. First the learned potential PET-MAD-S 1.6 quenched them from the melt at about 50 K/ps, with springs to keep hot anions from pairing. r²SCAN then aged each by keeping whichever of over 100 local disturbances lowered it, and r²SCAN+rVV10 relaxed it to zero stress. Plain r²SCAN then relaxed its atoms once more. Each site is a random O atom of a cell. The film only relaxes about the defect, and isn't melted or annealed with it, so an impurity that was there during growth may be bonded otherwise. Our plane-wave PAW DFT code relaxed each charge at fixed volume and spin, first in r²SCAN (500 eV) from distorted starts and from the neighbouring charges' structures, and then in HSE06 (450 eV) from the best of those, at Γ. Spin–orbit coupling and zero-point motion are left out. Charged cells have Kumagai and Oba's correction, and vertical levels that of Gake et al., both in our own code, with the film's dielectric constants from perturbation theory in r²SCAN, at Γ in one to three of its cells.", "known_error": "In our tests, mostly on vacancies, H and main-group guests in oxides and nitrides, a site's thermodynamic level in HSE06 moved by 0.05 eV in VASP at the same structures (root mean square), by 0.2 in a cell four times as large, and by 0.2 with 60% more starts, which moved a mean of six sites by 0.1. Most hardly moved, and a few by 1 eV or more. Those starts moved HSE06's vertical levels by 0.4 eV, and formation energies in both HSE06 and r²SCAN by 0.2, apart from two sites in Si₃N₄. Where we compared them, HSE06's gaps of such cells lay from about 1.5 eV under measured ones (SiO₂ and AlN) to about 1 over (Nb₂O₅), so whether a level near an edge is in a real film's gap isn't settled.", "check_against_measurements": "In HSE06, eleven vertical levels in amorphous oxides were 0.9 eV from measured absorption, photoemission and detrapping energies (root mean square), which misses our bar of 0.6, though an absorption also has the attraction that these leave out. The error in a change was 1.2 eV, against 2.1 for predicting none. HSE06's thermodynamic levels in two silicate glasses failed against redox potentials in melts: under 80% of pairs were in order, and changes were worse than predicting none. A melt compensates each charge and these cells don't, and the errors follow the defect's charge, by about 1 eV for each unit.", "definitions": "A level is the Fermi level at which two relaxed charges are equal in energy, whatever barrier lies between them. A vertical level keeps the atoms of its first charge, and has no attraction between electron and hole. Each method's edges are its own highest filled and lowest empty levels of the same cell with nothing added. They can be tail states, and they and the film's own traps can lie on the miscoordinated atoms that a fast quench leaves. U is the level at which a charge gains an electron less that at which it loses one. It is given only at sites where every carrier is on or beside the defect, so its mean needn't be the difference of the mean levels. A carrier counts as spread if under about half of it lies in a sphere of 15 atoms' volume. So small a cell can't hold a shallow, hydrogen-like state. A state with no unpaired electron is spin-restricted. Each method has its own state of each charge, which is the lowest that it found, except that one with a spread carrier has to be 0.7 eV lower to count, and one with a carrier trapped elsewhere 0.5 eV. Charges that weren't tried can be lower, as the film itself can trap further carriers. A bond is any contact within 0.45 Å of the covalent radii's sum that no third atom bridges at over 80°. Formation energies have the Fermi level at the method's own valence edge, and exchange atoms with Cl₂ molecules and O₂ molecules. They leave out what the glass itself gained, where undoing the defect shows a gain. An atom's spin or share is that in its Voronoi cell.", "charges_tried": ["+1", "0", "−1"], "site": "4 of 6", "place_angstrom": [5.78, 4.79, 4.5], "bonds_of_the_O_that_was_there_in_r2scan": "Te at 1.92, Te at 2.01 Å", "the_host_cells_atoms_by_number_of_bonds_in_r2scan": {"O": {"1": 3, "2": 59, "3": 6}, "Te": {"3": 8, "4": 15, "5": 11}}, "structure_before_relaxing_made_from_the_r2scan_host": {"lattice_angstrom": [[12.537, -0.058, 0.458], [-0.056, 11.544, 0.26], [0.458, 0.265, 11.559]], "positions_angstrom": {"O1": [10.78, 6.25, 7.0], "O2": [3.38, 7.62, 10.24], "O3": [12.35, 3.47, 6.59], "O4": [8.45, 5.75, 5.36], "O5": [10.99, 3.39, 11.59], "O6": [0.16, 9.71, 6.45], "O7": [2.92, 10.2, 11.82], "O8": [7.01, 1.0, 10.24], "O9": [11.35, 1.76, 4.79], "O10": [3.28, 4.28, 3.96], "O11": [6.28, 2.68, 6.14], "O12": [9.64, 2.76, 2.69], "O13": [7.9, 2.53, 0.79], "O14": [8.27, 0.73, 6.98], "O15": [9.73, 3.59, 6.33], "O16": [2.31, -0.44, 7.22], "O17": [4.28, 2.74, 9.45], "O18": [11.48, 2.67, 8.94], "O19": [4.43, 6.4, 12.42], "O20": [1.34, 10.95, 2.54], "O21": [1.52, 6.46, 3.62], "O22": [1.85, 5.16, 6.07], "O23": [5.46, 1.57, 0.75], "O24": [4.84, 11.61, 3.21], "O25": [7.72, 4.66, 2.72], "O26": [6.37, 2.29, 3.36], "O27": [4.58, 11.33, 9.63], "O28": [5.67, 8.5, 7.51], "O29": [2.14, 4.3, 10.76], "O30": [10.29, 7.3, 3.62], "O31": [10.35, 7.36, 0.86], "O32": [10.05, 8.6, 7.93], "O33": [11.82, 0.86, 2.49], "O34": [3.6, 8.21, 2.86], "O35": [6.98, 10.05, 10.44], "O36": [2.9, 8.18, 7.57], "O37": [4.67, 8.63, 0.32], "O38": [9.63, 0.25, 1.19], "O39": [6.56, 9.25, 3.88], "O40": [3.01, 2.3, 0.75], "O41": [5.58, 5.67, 7.06], "O42": [5.93, 11.35, 5.8], "O43": [8.91, 8.07, 10.22], "O44": [6.93, 10.94, 1.59], "O45": [7.34, 8.33, 0.96], "O46": [5.19, 3.94, 1.49], "O47": [10.16, 10.73, 6.66], "O48": [1.02, 9.2, 9.26], "O49": [8.82, 2.9, 9.76], "O50": [11.47, 10.47, 4.43], "O51": [7.74, 7.01, 8.02], "O52": [1.34, 2.24, 2.89], "O53": [12.22, 9.39, 1.2], "O54": [3.96, 9.32, 5.34], "O55": [3.1, 5.12, 8.42], "O56": [9.08, 9.53, 2.62], "O57": [1.91, 1.06, 9.57], "O58": [4.04, 6.66, 5.15], "O59": [2.25, 2.69, 7.28], "O60": [9.95, 11.22, 9.35], "O61": [6.67, 5.86, 0.29], "O62": [8.89, 8.91, 5.25], "O63": [1.53, 4.6, 1.81], "O64": [11.48, 7.15, 9.66], "O65": [12.71, 0.88, 6.87], "O66": [0.73, 7.44, 10.99], "O67": [10.93, 4.95, 2.21], "Te68": [3.86, 4.52, 10.01], "Te69": [11.04, 2.03, 6.73], "Te70": [0.45, 0.61, 3.63], "Te71": [7.11, 2.78, 10.92], "Te72": [6.55, 11.16, 3.78], "Te73": [8.9, 10.4, 8.1], "Te74": [4.1, 9.6, 7.18], "Te75": [10.44, 2.04, 10.33], "Te76": [5.58, 5.74, 1.83], "Te77": [5.58, 11.17, 11.2], "Te78": [6.41, 1.03, 6.96], "Te79": [9.97, 0.86, 2.95], "Te80": [11.49, 6.75, 2.25], "Te81": [1.1, 4.16, 7.5], "Te82": [0.91, 10.87, 0.69], "Te83": [8.3, 8.12, 3.68], "Te84": [2.99, 7.88, 0.73], "Te85": [4.61, 2.18, 2.3], "Te86": [9.21, 4.03, 1.27], "Te87": [3.28, 1.3, 8.41], "Te88": [4.22, 4.83, 5.76], "Te89": [11.85, 8.58, 10.97], "Te90": [7.32, 3.64, 4.33], "Te91": [8.41, 10.08, 0.89], "Te92": [2.71, 7.94, 4.46], "Te93": [1.26, 2.94, 0.89], "Te94": [0.41, 11.0, 7.84], "Te95": [10.24, 5.22, 5.53], "Te96": [9.75, 6.88, 8.78], "Te97": [1.85, 7.46, 9.15], "Te98": [1.41, 4.57, 3.79], "Te99": [6.65, 7.13, 6.54], "Te100": [11.05, 9.24, 5.81], "Te101": [7.05, 8.03, 10.84], "Cl102": [5.78, 4.79, 4.5]}}, "gap_in_hse06_ev": 3.91, "gap_in_r2scan_ev": 3.1, "levels": [{"charges": "+1/0", "above_valence_edge_in_hse06_ev": 2.66, "below_conduction_edge_in_hse06_ev": 1.25, "above_valence_edge_in_r2scan_ev": 2.14, "notes_on_hse06": ["Here the spin changes on the atoms beside the Cl, and hardly on the Cl itself."]}, {"charges": "0/−1", "above_valence_edge_in_hse06_ev": 2.2, "below_conduction_edge_in_hse06_ev": 1.71, "above_valence_edge_in_r2scan_ev": 1.73, "notes_on_hse06": ["Here a carrier lies mainly on the film's atoms beyond the defect's first neighbours at charge −1, in a trap that the film has anyway or that the defect made."]}, {"charges": "+1/−1", "above_valence_edge_in_hse06_ev": 2.43, "below_conduction_edge_in_hse06_ev": 1.48, "above_valence_edge_in_r2scan_ev": 1.94, "notes_on_hse06": ["Here a carrier lies mainly on the film's atoms beyond the defect's first neighbours at charge −1, in a trap that the film has anyway or that the defect made."]}], "vertical_levels": [{"from_charge": "0", "to_charge": "+1", "above_valence_edge_in_hse06_ev": 0.83, "below_conduction_edge_in_hse06_ev": 3.08}, {"from_charge": "0", "to_charge": "−1", "above_valence_edge_in_hse06_ev": 3.13, "below_conduction_edge_in_hse06_ev": 0.78}], "states_in_hse06": [{"charge": "+1", "unpaired_electrons": 0, "lowest_of_the_charges_tried_at_fermi_levels": "below 2.43 eV", "formation_energy_in_hse06_ev": -0.35, "formation_energy_in_r2scan_ev": 0.05, "correction_included_in_hse06_ev": 0.07, "bonds_of_the_added_Cl": "Te at 2.35 Å", "unpaired_electrons_tried_in_either_method": [0], "starts": {"HSE06": 1, "r²SCAN": 8}, "largest_force_ev_per_angstrom": 0.027, "relaxed_positions_of_atoms_that_moved_over_0.15_angstrom": {"O1": [10.5, 5.82, 7.32], "O2": [3.15, 7.64, 10.38], "O3": [12.22, 3.44, 6.69], "O4": [8.43, 5.39, 5.31], "O5": [11.22, 3.36, 11.55], "O6": [0.27, 9.7, 6.17], "O7": [2.58, 10.06, 11.43], "O8": [7.16, 1.26, 10.28], "O9": [11.51, 1.67, 4.69], "O10": [2.5, 3.95, 4.58], "O11": [6.65, 2.78, 6.21], "O12": [9.89, 2.73, 2.61], "O13": [8.13, 2.64, 0.73], "O14": [8.31, 0.58, 6.96], "O15": [9.81, 3.32, 6.0], "O16": [2.32, -0.59, 7.39], "O17": [4.58, 3.14, 9.26], "O18": [11.68, 2.41, 9.0], "O19": [4.23, 6.45, 12.4], "O20": [1.39, 10.96, 2.2], "O21": [1.11, 6.21, 3.81], "O22": [1.3, 5.4, 6.7], "O23": [5.64, 1.82, 0.74], "O24": [4.86, 11.81, 3.12], "O25": [8.06, 4.66, 2.69], "O27": [4.66, 11.92, 9.82], "O28": [5.36, 8.28, 7.9], "O29": [2.38, 4.56, 10.56], "O30": [10.11, 7.41, 3.74], "O31": [10.14, 7.27, 1.01], "O32": [10.08, 8.43, 8.05], "O33": [11.89, 0.79, 2.36], "O34": [3.48, 7.74, 3.13], "O35": [6.85, 10.29, 10.45], "O36": [2.61, 8.19, 7.78], "O37": [4.5, 8.71, 0.53], "O39": [6.49, 9.5, 3.95], "O40": [3.3, 2.6, 0.64], "O41": [6.15, 5.73, 8.99], "O42": [5.88, 11.6, 5.71], "O43": [8.56, 8.2, 10.09], "O44": [6.98, 11.12, 1.33], "O45": [7.17, 8.5, 0.93], "O46": [5.35, 4.17, 1.57], "O47": [10.37, 10.63, 6.85], "O48": [0.57, 8.93, 9.17], "O49": [9.0, 3.1, 9.74], "O50": [11.38, 10.43, 4.31], "O51": [7.82, 7.32, 7.42], "O52": [1.43, 2.18, 2.76], "O53": [11.98, 9.3, 1.23], "O54": [3.73, 9.1, 5.56], "O55": [3.54, 5.6, 8.34], "O56": [8.9, 9.6, 2.61], "O57": [2.24, 1.61, 10.26], "O58": [3.48, 6.38, 5.57], "O59": [1.89, 3.2, 7.84], "O60": [9.91, 11.03, 9.47], "O61": [6.47, 6.14, 0.23], "O62": [8.91, 9.27, 5.24], "O64": [11.03, 6.81, 9.89], "O65": [12.88, 0.86, 6.75], "O66": [0.49, 7.33, 11.05], "O67": [11.01, 5.08, 2.44], "Te68": [4.26, 4.93, 9.92], "Te69": [11.12, 1.83, 6.53], "Te70": [0.64, 0.57, 3.37], "Te71": [7.33, 3.05, 10.92], "Te72": [6.51, 11.41, 3.86], "Te73": [8.98, 10.2, 8.17], "Te74": [3.87, 9.51, 7.36], "Te76": [5.39, 6.03, 1.76], "Te77": [5.83, 11.58, 11.44], "Te78": [6.55, 1.11, 6.95], "Te80": [11.36, 6.95, 2.41], "Te81": [0.3, 4.14, 7.94], "Te82": [0.63, 10.75, 0.46], "Te83": [8.14, 8.35, 3.84], "Te84": [2.8, 7.99, 0.72], "Te85": [4.72, 2.42, 2.29], "Te86": [9.45, 4.13, 1.36], "Te87": [3.42, 1.59, 8.87], "Te88": [3.01, 4.68, 6.37], "Te89": [11.53, 8.35, 10.96], "Te90": [7.63, 3.62, 4.29], "Te92": [2.45, 7.71, 4.62], "Te93": [1.54, 3.07, 0.46], "Te94": [0.4, 10.88, 7.63], "Te96": [9.36, 6.82, 8.81], "Te97": [1.63, 7.34, 9.27], "Te98": [0.95, 4.34, 3.54], "Te99": [6.1, 6.62, 7.36], "Te101": [6.76, 8.25, 10.84], "Cl102": [5.71, 4.94, 4.58]}}, {"charge": "0", "unpaired_electrons": 1, "carriers": "on or beside the defect", "formation_energy_in_hse06_ev": 2.31, "formation_energy_in_r2scan_ev": 2.2, "bonds_of_the_added_Cl": "Te at 2.77, Te at 2.77 Å", "atoms_with_most_spin": [{"atom": "Te90", "spin": 0.56, "from_the_added_atom_angstrom": 2.8, "bonds": "O at 1.93, O at 1.95, O at 2.38, Cl at 2.77 Å"}, {"atom": "Cl102", "spin": 0.14}], "other_minima": [{"uncorrected_energy_over_this_in_hse06_ev": 0.23, "unpaired_electrons": 1}], "unpaired_electrons_tried_in_either_method": [1], "starts": {"HSE06": 2, "r²SCAN": 14}, "largest_force_ev_per_angstrom": 0.016, "relaxed_positions_of_atoms_that_moved_over_0.15_angstrom": {"O1": [11.18, 5.62, 7.39], "O3": [12.28, 3.43, 6.44], "O4": [8.85, 6.23, 5.96], "O5": [11.09, 3.88, 11.16], "O7": [2.93, 9.8, 12.02], "O8": [7.12, 1.18, 10.2], "O9": [11.41, 1.68, 4.64], "O10": [2.51, 3.9, 4.49], "O11": [6.28, 2.41, 6.1], "O12": [10.4, 2.65, 2.08], "O13": [8.26, 2.56, 0.55], "O14": [8.19, 0.59, 7.01], "O15": [9.76, 3.61, 5.91], "O16": [2.27, -0.5, 7.39], "O17": [4.59, 3.25, 9.14], "O18": [11.46, 2.68, 8.72], "O19": [4.48, 6.18, 13.1], "O20": [1.51, 10.93, 2.54], "O21": [1.27, 6.19, 3.53], "O22": [1.31, 5.59, 6.39], "O23": [5.73, 1.64, 0.73], "O24": [4.93, 11.74, 3.15], "O25": [8.51, 4.34, 3.06], "O26": [6.67, 2.15, 3.23], "O27": [4.51, 12.02, 9.92], "O28": [5.12, 8.1, 7.43], "O29": [2.63, 4.62, 10.59], "O30": [10.19, 7.45, 3.67], "O31": [10.12, 7.53, 1.05], "O32": [10.14, 8.59, 8.05], "O33": [11.97, 0.62, 2.37], "O34": [3.19, 8.18, 2.93], "O35": [6.79, 10.18, 10.38], "O36": [2.44, 8.2, 7.59], "O37": [4.69, 8.26, 0.6], "O38": [9.78, 0.07, 0.97], "O40": [3.34, 2.36, 0.68], "O41": [5.96, 5.49, 8.25], "O42": [5.86, 11.18, 5.77], "O43": [8.75, 8.05, 10.3], "O44": [7.03, 11.01, 1.23], "O45": [7.19, 8.37, 0.91], "O46": [5.79, 3.94, 1.48], "O48": [0.86, 8.95, 9.49], "O49": [8.85, 3.07, 9.56], "O51": [7.62, 7.69, 8.04], "O53": [12.17, 9.35, 1.39], "O54": [3.4, 9.27, 5.35], "O55": [3.27, 5.67, 8.27], "O56": [8.86, 9.57, 2.63], "O57": [2.13, 1.85, 10.01], "O58": [3.43, 6.52, 5.27], "O59": [1.96, 3.39, 7.37], "O61": [6.43, 5.98, 0.04], "O62": [8.87, 9.21, 5.23], "O63": [1.72, 4.46, 1.66], "O64": [11.17, 6.98, 9.88], "O66": [0.34, 7.29, 11.38], "O67": [11.12, 5.14, 2.16], "Te68": [4.36, 5.1, 9.66], "Te69": [11.03, 1.96, 6.5], "Te71": [7.31, 2.97, 10.88], "Te74": [3.76, 9.48, 7.13], "Te75": [10.45, 2.33, 10.28], "Te76": [5.84, 5.79, 1.85], "Te77": [5.88, 11.5, 11.44], "Te78": [6.34, 0.82, 6.97], "Te79": [10.11, 0.83, 2.63], "Te80": [11.53, 7.03, 2.21], "Te81": [0.28, 4.41, 7.61], "Te82": [1.0, 10.64, 0.74], "Te84": [2.98, 7.63, 1.03], "Te85": [4.93, 2.29, 2.32], "Te86": [9.56, 4.2, 1.32], "Te87": [3.45, 1.7, 8.75], "Te88": [3.03, 4.73, 6.19], "Te89": [11.69, 8.46, 10.99], "Te90": [7.8, 3.16, 4.44], "Te91": [8.47, 9.9, 0.79], "Te92": [2.2, 7.69, 4.47], "Te93": [1.68, 3.02, 0.3], "Te95": [10.44, 5.37, 5.66], "Te96": [9.47, 7.02, 8.86], "Te97": [1.84, 7.29, 9.17], "Te98": [0.99, 4.22, 3.39], "Te99": [6.4, 6.78, 6.98], "Te101": [6.76, 8.12, 10.84], "Cl102": [5.57, 4.79, 4.41]}}, {"charge": "−1", "unpaired_electrons": 0, "carriers": "some trapped elsewhere in the film", "lowest_of_the_charges_tried_at_fermi_levels": "above 2.43 eV", "formation_energy_in_hse06_ev": 4.5, "formation_energy_in_r2scan_ev": 3.93, "correction_included_in_hse06_ev": 0.04, "bonds_of_the_added_Cl": "Te at 2.63 Å", "trapped_pairs": [{"what": "a pair of electrons", "mainly_on": [{"atom": "Te90", "share": 0.53, "from_the_added_atom_angstrom": 3.2, "bonds": "O at 2.01, O at 2.01, O at 2.40, O at 2.46 Å"}]}], "other_minima": [{"uncorrected_energy_over_this_in_hse06_ev": 0.28, "unpaired_electrons": 0}], "unpaired_electrons_tried_in_either_method": [0, 2], "starts": {"HSE06": 4, "r²SCAN": 14}, "largest_force_ev_per_angstrom": 0.031, "relaxed_positions_of_atoms_that_moved_over_0.15_angstrom": {"O1": [11.2, 5.55, 7.51], "O4": [8.93, 6.29, 6.14], "O5": [11.14, 3.89, 11.11], "O7": [2.91, 9.86, 11.98], "O8": [7.1, 1.26, 10.2], "O9": [11.43, 1.69, 4.64], "O10": [2.4, 3.91, 4.51], "O11": [6.35, 2.42, 6.19], "O12": [10.5, 2.69, 2.02], "O13": [8.28, 2.64, 0.56], "O14": [8.21, 0.58, 7.1], "O15": [9.81, 3.65, 5.93], "O16": [2.28, -0.5, 7.4], "O17": [4.55, 3.26, 9.15], "O18": [11.44, 2.63, 8.7], "O19": [4.44, 6.19, 12.95], "O20": [1.52, 10.94, 2.54], "O21": [1.17, 6.2, 3.56], "O22": [1.27, 5.58, 6.46], "O23": [5.73, 1.72, 0.74], "O24": [4.96, 11.8, 3.19], "O25": [8.62, 4.36, 3.01], "O26": [6.68, 2.19, 3.25], "O27": [4.49, 12.05, 9.94], "O28": [5.12, 8.05, 7.29], "O29": [2.58, 4.67, 10.57], "O30": [10.18, 7.47, 3.68], "O31": [10.13, 7.57, 1.07], "O32": [10.13, 8.55, 8.05], "O33": [11.97, 0.6, 2.39], "O34": [3.17, 8.14, 2.91], "O35": [6.78, 10.27, 10.39], "O36": [2.44, 8.2, 7.59], "O37": [4.67, 8.31, 0.62], "O38": [9.74, 0.16, 0.99], "O40": [3.3, 2.42, 0.62], "O41": [5.94, 5.46, 8.26], "O43": [8.75, 8.11, 10.3], "O44": [7.04, 11.1, 1.24], "O45": [7.2, 8.47, 0.92], "O46": [5.84, 4.01, 1.45], "O47": [10.24, 10.73, 6.82], "O48": [0.84, 8.97, 9.46], "O49": [8.85, 3.13, 9.57], "O51": [7.57, 7.66, 8.09], "O53": [12.16, 9.43, 1.34], "O54": [3.33, 9.3, 5.33], "O55": [3.27, 5.71, 8.29], "O56": [8.9, 9.64, 2.62], "O57": [2.07, 1.86, 9.94], "O58": [3.32, 6.58, 5.28], "O59": [2.0, 3.38, 7.36], "O61": [6.47, 6.06, 0.06], "O62": [8.89, 9.25, 5.23], "O63": [1.67, 4.49, 1.67], "O64": [11.15, 6.99, 9.92], "O66": [0.36, 7.35, 11.38], "O67": [11.18, 5.21, 2.2], "Te68": [4.34, 5.1, 9.67], "Te69": [11.03, 1.95, 6.5], "Te71": [7.31, 3.05, 10.91], "Te72": [6.57, 11.21, 3.93], "Te74": [3.77, 9.46, 7.09], "Te75": [10.44, 2.36, 10.29], "Te76": [5.78, 5.85, 1.86], "Te77": [5.87, 11.58, 11.44], "Te78": [6.36, 0.83, 7.02], "Te79": [10.11, 0.93, 2.67], "Te80": [11.53, 7.1, 2.25], "Te81": [0.29, 4.35, 7.66], "Te82": [1.0, 10.71, 0.73], "Te83": [8.32, 8.23, 3.79], "Te84": [2.95, 7.67, 0.98], "Te85": [4.99, 2.39, 2.37], "Te86": [9.61, 4.26, 1.34], "Te87": [3.42, 1.71, 8.73], "Te88": [3.0, 4.77, 6.17], "Te89": [11.68, 8.49, 11.0], "Te90": [7.96, 3.15, 4.47], "Te92": [2.12, 7.73, 4.43], "Te93": [1.64, 3.06, 0.29], "Te95": [10.48, 5.41, 5.76], "Te96": [9.46, 7.01, 8.9], "Te97": [1.82, 7.31, 9.17], "Te98": [0.91, 4.22, 3.38], "Te99": [6.43, 6.72, 6.98], "Te101": [6.78, 8.18, 10.87], "Cl102": [5.27, 4.79, 4.22]}}]}